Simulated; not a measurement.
{"formula": "AgFeBr4", "space_group": "P-42c", "property": "electric field gradients and quadrupole couplings", "method": {"name": "r²SCAN+U+rVV10 (U = 2.5 eV on Fe)", "program": "dft", "known_error": "In our tests on 74 crystals, none a known magnet or with a U, 83 quadrupole couplings lay typically 10% from the measured ones, but small ones can be far off, and in four salts with nearly degenerate d orbitals Fe's Mössbauer splittings were mostly 1.6 to 3 times too large."}, "notes": ["The gradients are for atoms at rest. Vzz is the tensor's principal value of largest size. A coupling is the size of eQVzz/h, for the isotope's tabulated quadrupole moment Q (Stone, IAEA, INDC(NDS)-0833, 2021).", "The gradients are those of the magnetic state, whose order, uneven filling of the orbitals or slight distortion can give a site a gradient or an asymmetry that the structure's symmetry forbids. Where it makes a site's atoms differ, the largest is given. An NQR line leaves out the hyperfine field of that order, which would split it.", "The remaining notes are on the crystal's structure and ground state.", "In our tests on five chlorides and bromides, the gap in r²SCAN with a U was up to 1.5 eV too narrow.", "r²SCAN+U+rVV10 can choose the wrong magnetic order, or give one to a crystal that really has none."], "caution": "Some of these results are doubtful; see the notes after them.", "structure": {"cell": {"a": 5.794, "c": 11.199}, "sites": [["Ag", "2e", 0, 0, 0], ["Fe", "2b", 0.5, 0, 0.25], ["Br", "8n", 0.2568, 0.2769, 0.6334]], "relaxed_in": "r²SCAN+U+rVV10 (U = 2.5 eV on Fe)", "starting_structure": "a calculated one from the Alexandria database"}, "values": {"sites": {"Ag": {"Vzz_1e21_V_per_m2": -0.72, "asymmetry": 0.0}, "Fe": {"Vzz_1e21_V_per_m2": -2.42, "asymmetry": 0.06}, "Br": {"Vzz_1e21_V_per_m2": 18.9, "asymmetry": 0.94, "Vzz_axis": "at 13° to its shortest bond (to Fe)", "isotope": "79Br", "quadrupole_coupling_size_MHz": 141, "highest_NQR_line_MHz": 80.1}}}, "ground_state": {"method": "r²SCAN+U+rVV10", "program": "dft", "energy_above_hull_meV_per_atom": 40, "magnetic_order": "antiferromagnetic"}, "notes_on_the_results": {"notes": ["By Löwdin's projections, Br's p orbital along the axis of Vzz holds 1.72 electrons, and the two across it 1.88 each on average. These counts move charge from anions to cations, so they compare only between sites with like neighbours, and to about 0.03 electron. In our tests an imbalance of under 0.2 electron followed the gradient poorly.", "Where the asymmetry is near 1, Vzz's sign and axis say little.", "The remaining notes are on the crystal's structure and ground state.", "Another structure of this formula, one from the Materials Project in space group P2_1/c, lies 15 meV per atom below the crystal."]}, "run_times": {"this_property": ["r²SCAN+U+rVV10 single point with electric field gradients (12 atoms, 100 k-points, spin-polarised): 57 s on 16 vCPUs (Intel Xeon).", "r²SCAN+U+rVV10 single point (12 atoms, 100 k-points, spin-polarised): 22 s on 16 vCPUs (AMD EPYC).", "Together these used 21 vCPU-minutes."]}}